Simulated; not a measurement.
{"formula": "C10H14Cl6N4Sn", "space_group": "P-1", "property": "electric field gradients and quadrupole couplings", "method": {"name": "r²SCAN+rVV10", "program": "dft", "known_error": "In our tests on 74 crystals, 83 quadrupole couplings of various elements lay typically 10% from the measured ones, and within 25% four times in five, though small ones can be far off."}, "notes": ["The gradients are for atoms at rest. Vzz is the tensor's principal value of largest size. A coupling is the size of eQVzz/h, for the isotope's tabulated quadrupole moment Q (Stone, IAEA, INDC(NDS)-0833, 2021). A site's number counts its element's sites in the structure's order.", "Spin–orbit coupling is left out, which can move the gradients at and beside Sn. In our tests it moved some heavy elements' by next to nothing, and Bi's in Bi₂Se₃ by over half.", "Our tests had no ²H, and no ¹⁴N in a molecule. Where water or a CH₃, NH₃ or NH₄ group turns, a measured coupling is an average, and can be far smaller.", "The remaining notes are on the crystal's structure and ground state.", "In a crystal of molecules, the gap in r²SCAN+rVV10 was typically 35 to 45% narrower than by G₀W₀ in our tests."], "values": {"sites": {"Sn": {"Vzz_1e21_V_per_m2": 0.79, "asymmetry": 0.25}, "C1": {"Vzz_1e21_V_per_m2": 1.69, "asymmetry": 0.42}, "C2": {"Vzz_1e21_V_per_m2": -3.32, "asymmetry": 0.73}, "C3": {"Vzz_1e21_V_per_m2": 3.63, "asymmetry": 0.65}, "C4": {"Vzz_1e21_V_per_m2": 1.92, "asymmetry": 0.48}, "C5": {"Vzz_1e21_V_per_m2": -3.38, "asymmetry": 0.69}, "N1": {"Vzz_1e21_V_per_m2": -7.22, "asymmetry": 0.26, "isotope": "14N", "quadrupole_coupling_size_MHz": 3.57, "highest_NQR_line_MHz": 2.91}, "N2": {"Vzz_1e21_V_per_m2": -3.82, "asymmetry": 0.45, "isotope": "14N", "quadrupole_coupling_size_MHz": 1.89, "highest_NQR_line_MHz": 1.63}, "H1": {"Vzz_1e21_V_per_m2": 2.86, "asymmetry": 0.08, "isotope": "2H", "quadrupole_coupling_size_MHz": 0.197, "highest_NQR_line_MHz": 0.152}, "H2": {"Vzz_1e21_V_per_m2": 2.82, "asymmetry": 0.08, "isotope": "2H", "quadrupole_coupling_size_MHz": 0.195, "highest_NQR_line_MHz": 0.15}, "H3": {"Vzz_1e21_V_per_m2": 3.41, "asymmetry": 0.18, "isotope": "2H", "quadrupole_coupling_size_MHz": 0.235, "highest_NQR_line_MHz": 0.187}, "H4": {"Vzz_1e21_V_per_m2": 3.62, "asymmetry": 0.17, "isotope": "2H", "quadrupole_coupling_size_MHz": 0.25, "highest_NQR_line_MHz": 0.198}, "H5": {"Vzz_1e21_V_per_m2": 2.79, "asymmetry": 0.08, "isotope": "2H", "quadrupole_coupling_size_MHz": 0.193, "highest_NQR_line_MHz": 0.148}, "H6": {"Vzz_1e21_V_per_m2": 3.25, "asymmetry": 0.16, "isotope": "2H", "quadrupole_coupling_size_MHz": 0.225, "highest_NQR_line_MHz": 0.177}, "H7": {"Vzz_1e21_V_per_m2": 2.8, "asymmetry": 0.08, "isotope": "2H", "quadrupole_coupling_size_MHz": 0.193, "highest_NQR_line_MHz": 0.149}, "Cl1": {"Vzz_1e21_V_per_m2": 17.2, "asymmetry": 0.13, "Vzz_axis": "towards a neighbouring Sn", "isotope": "35Cl", "quadrupole_coupling_size_MHz": 34.1, "highest_NQR_line_MHz": 17.1}, "Cl2": {"Vzz_1e21_V_per_m2": 16.8, "asymmetry": 0.05, "Vzz_axis": "towards a neighbouring Sn", "isotope": "35Cl", "quadrupole_coupling_size_MHz": 33.3, "highest_NQR_line_MHz": 16.6}, "Cl3": {"Vzz_1e21_V_per_m2": 17.7, "asymmetry": 0.07, "Vzz_axis": "towards a neighbouring Sn", "isotope": "35Cl", "quadrupole_coupling_size_MHz": 35.1, "highest_NQR_line_MHz": 17.5}}}, "structure": {"cell": {"a": 7.003, "b": 8.198, "c": 8.203, "alpha": 90.01, "beta": 87.67, "gamma": 66.37}, "sites": [["Sn", "1a", 0, 0, 0], ["C", "2i", 0.1997, 0.5057, 0.5922], ["C", "2i", 0.2387, 0.4126, 0.7337], ["C", "2i", 0.3212, 0.4276, 0.4485], ["C", "2i", 0.482, 0.2554, 0.4596], ["C", "2i", 0.484, 0.8285, 0.3943], ["N", "2i", 0.2878, 0.5119, 0.3069], ["N", "2i", 0.3944, 0.2493, 0.739], ["H", "2i", 0.0772, 0.6386, 0.5921], ["H", "2i", 0.1497, 0.4645, 0.8467], ["H", "2i", 0.1816, 0.639, 0.2983], ["H", "2i", 0.3811, 0.4555, 0.2076], ["H", "2i", 0.3604, 0.958, 0.3771], ["H", "2i", 0.4179, 0.1833, 0.8464], ["H", "2i", 0.4186, 0.8083, 0.6462], ["Cl", "2i", 0.0457, 0.066, 0.7129], ["Cl", "2i", 0.2165, 0.1554, 0.0881], ["Cl", "2i", 0.3105, 0.7215, 0.9696]], "relaxed_in": "r²SCAN+rVV10", "starting_structure": "a measured one from the Crystallography Open Database"}, "ground_state": {"method": "r²SCAN+rVV10", "program": "dft", "energy_above_hull_meV_per_atom": 147, "magnetic_order": "none"}, "notes_on_the_results": {"notes": ["By Löwdin's projections, Cl1's p orbital along the axis of Vzz holds 1.63 electrons, and the two across it 1.93 each on average; Cl2's p orbital along the axis of Vzz holds 1.64 electrons, and the two across it 1.94 each on average; Cl3's p orbital along the axis of Vzz holds 1.63 electrons, and the two across it 1.94 each on average. These counts move charge from anions to cations, so they compare only between sites with like neighbours, and to about 0.03 electron. In our tests such counts followed large changes of a gradient, but not always those of about 10%.", "The remaining notes are on the crystal's structure and ground state.", "Its volume ends 5% smaller than in the measured structure from which it began. The calculation leaves out thermal and zero-point expansion."]}, "run_times": {"this_property": ["r²SCAN+rVV10 single point with electric field gradients (35 atoms, 120 k-points): 19 s on 16 vCPUs (AMD EPYC).", "r²SCAN+rVV10 single point (35 atoms, 120 k-points): 25 s on 16 vCPUs (AMD EPYC).", "Together these used 12 vCPU-minutes."]}}